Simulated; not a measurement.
{"case": "B in place of Ge or Si at the interface of Si₀.₅Ge₀.₅ on Si(110)", "method": "The results below are calculated by density functional theory, and not measured. Each follows the name of its functional. The learned potential PET-MAD relaxed 230 starting structures. From its lowest and displacements of the best, r²SCAN in our DFT code (PAW, 500 eV, Gaussian smearing of 0.1 eV) relaxed 25 to 0.02 eV/Å on a shifted 3×3 k-mesh, and gave the listed sites' values on 7×7. The cell keeps the clean superlattice's size. HSE06, also in our DFT code, ran on the whole cell at r²SCAN's structures. Its value is its difference from r²SCAN on 2×2, added to r²SCAN's. Taking that on 2×2 with another shift instead moves the energies and shifts that are given by up to 0.02 eV. Band edges are the bulk crystal's in the same functional, placed in the cell by the potential at its atoms. For the lower density, only each region's lowest site, and any undistorted rival of a distorted one, were relaxed again by r²SCAN in a wider cell, with spin where they had it and values on 3×4. The meshes leave a change of under about 0.03 eV between the densities unresolved. A site has spin only where a moment is given. Nothing has spin–orbit coupling.", "check_against_measurements": "Eight partition energies, of B, P and As between Si or Ge and SiGe and of Be and Zn at junctions on GaAs and InP, were compared with values worked out from measured concentrations, after scaling to the measured alloy where that differed. r²SCAN had the preferred side right in all eight and missed them by 0.05 eV (root mean square), and HSE06 by 0.07 eV, against 0.12 eV for guessing no preference. Arsenic was tested only against Ge, and the values on Si are means over two ordered alloys, of which that with 25% Ge gave P no preference. No measurement tested the segregation energies to the interface itself, the shifts, the offsets, any interstitial, any other dopant or host, or any other sort of junction.", "numerical_checks": "In 13 cases at such junctions, r²SCAN single points in VASP came within 0.02 eV of our DFT code's for one segregation energy each and any shift, and a finer k-mesh moved those by up to 0.02 eV. A longer search found no lower site for that energy. In eight more, with Li, Na, Cu, Br, Tl, Pb, Sc and Cd, r²SCAN in VASP came within 0.03 eV.", "limits": "This is one ordered interface at 0 K, with one dopant atom in each cell. It has no steps, dislocations, vacancies, clusters or second phases, which can dominate a real sample, and nothing tests whether so much of the dopant would dissolve.", "interface": "Calculated figures here are r²SCAN's, unless another method is named. The cell is a coherent (110) superlattice of 27 Å of Si and 28 Å of Si₀.₅Ge₀.₅, in the diamond structure, at r²SCAN's lattice constant of Si (a = 5.444 Å). The Si₀.₅Ge₀.₅ is compressed by 1.9% in the plane. The Si₀.₅Ge₀.₅ is an ordered stand-in for the random alloy, in which every atom has two Ge and two Si neighbours. The atoms and the period were relaxed in r²SCAN from the ideal lattice's sites. No intermixed or stepped interface was tried, and there are no dislocations.", "definitions": "The segregation energy is that of the cell with B on the lowest site found at the interface, less that with it on the lowest found in one side's interior, both in place of Ge or Si. It is negative where the dopant prefers the interface, which reaches from about 5.0 Å under the boundary to 3.9 Å over it. The boundary is the height at which Si, below, meets Si₀.₅Ge₀.₅. The energies in sites count from that lowest site at the interface. Every cell is neutral and has one dopant, so in an interior too the dopants form a sheet. Its carriers can pass to the other side, 1 to 2 nm away, so that reference isn't a bulk crystal's at a set Fermi level. The shift is the rise that the dopant gives to the bands of Si₀.₅Ge₀.₅ against those of Si, from the electrostatic potential at each side's deep atoms, followed along its slope to the boundary. Only one of the cell's two interfaces is doped. An offset is the edge of Si₀.₅Ge₀.₅ less that of Si. B was also tried as an interstitial, with DFT only where the potential put that near the lowest. Sites that replace different atoms are compared at the chemical potentials that the crystals Si and SiGe set.", "warnings": ["The alloy is one ordered arrangement. In r²SCAN two such alloys on Si departed from a steady trend with Ge by about 0.1 eV in the conduction offset and 0.06 eV in donors' energies, so smaller values needn't have a random alloy's sign."], "dopant_density_in_1e14_per_cm2": 1.19, "segregation_energy_eV": {"from the interior of Si": {"r2SCAN": -0.22, "HSE06": -0.25}, "from the interior of Si₀.₅Ge₀.₅": {"r2SCAN": 0.08, "HSE06": 0.09}}, "band_offset_shift_eV": {"r2SCAN": null, "HSE06": null}, "lowest_site_at_the_interface": {"relaxed_in": "r2SCAN", "place": "the second atomic layer of Si₀.₅Ge₀.₅", "sort": "in place of Si", "height_over_the_boundary_A": 2.9, "neighbours": "2 Si at 2.06 to 2.08 Å and 2 Ge at 2.12 to 2.13 Å", "replaces_atom": 121}, "partition_energy_eV": {"inside Si₀.₅Ge₀.₅ less inside Si": {"r2SCAN": -0.29, "HSE06": -0.34}}, "band_offsets_eV": {"r2SCAN": {"clean": {"valence": 0.4, "conduction": -0.02}}, "HSE06": {"clean": {"valence": 0.43, "conduction": -0.05}}}, "at_a_lower_density_in_r2SCAN": {"dopant_density_in_1e14_per_cm2": 0.6, "segregation_energy_eV": {"from the interior of Si": -0.17, "from the interior of Si₀.₅Ge₀.₅": 0.07}, "band_offset_shift_eV": null, "neighbours_at_the_interface": "2 Si at 2.06 to 2.08 Å and 2 Ge at 2.12 to 2.13 Å"}, "sites": [{"relaxed_in": "r2SCAN", "place": "the interior of Si", "sort": "in place of Si", "height_over_the_boundary_A": -14.4, "neighbours": "4 Si at 2.08 Å", "replaces_atom": 49, "counts_as_the_interface": false, "energy_eV": {"r2SCAN": 0.22, "HSE06": 0.25}}, {"relaxed_in": "r2SCAN", "place": "the fifth atomic layer of Si", "sort": "in place of Si", "height_over_the_boundary_A": -8.7, "neighbours": "4 Si at 2.08 Å", "replaces_atom": 73, "counts_as_the_interface": false, "energy_eV": {"r2SCAN": 0.2}}, {"relaxed_in": "r2SCAN", "place": "the third atomic layer of Si", "sort": "in place of Si", "height_over_the_boundary_A": -4.8, "neighbours": "4 Si at 2.08 Å", "replaces_atom": 93, "counts_as_the_interface": true, "energy_eV": {"r2SCAN": 0.16}, "band_offset_shift_eV": {"r2SCAN": null}}, {"relaxed_in": "r2SCAN", "place": "the first atomic layer of Si", "sort": "in place of Si", "height_over_the_boundary_A": -1.0, "neighbours": "4 Si at 2.07 to 2.08 Å", "replaces_atom": 107, "counts_as_the_interface": true, "energy_eV": {"r2SCAN": 0.04}, "band_offset_shift_eV": {"r2SCAN": null}}, {"relaxed_in": "r2SCAN", "place": "the first atomic layer of Si₀.₅Ge₀.₅", "sort": "in place of Si", "height_over_the_boundary_A": 1.0, "neighbours": "3 Si at 2.07 to 2.08 Å and 1 Ge at 2.13 Å", "replaces_atom": 113, "counts_as_the_interface": true, "energy_eV": {"r2SCAN": 0.02}, "band_offset_shift_eV": {"r2SCAN": null}}, {"relaxed_in": "r2SCAN", "place": "the second atomic layer of Si₀.₅Ge₀.₅", "sort": "in place of Si", "height_over_the_boundary_A": 2.9, "neighbours": "2 Si at 2.06 to 2.08 Å and 2 Ge at 2.12 to 2.13 Å", "replaces_atom": 121, "counts_as_the_interface": true, "energy_eV": {"r2SCAN": 0.0, "HSE06": 0.0}, "band_offset_shift_eV": {"r2SCAN": null, "HSE06": null}}, {"relaxed_in": "r2SCAN", "place": "the second atomic layer of Si₀.₅Ge₀.₅", "sort": "in place of Ge", "height_over_the_boundary_A": 3.0, "neighbours": "2 Si at 2.06 to 2.07 Å and 2 Ge at 2.12 to 2.13 Å", "replaces_atom": 125, "counts_as_the_interface": true, "energy_eV": {"r2SCAN": 0.01, "HSE06": 0.01}, "band_offset_shift_eV": {"r2SCAN": null, "HSE06": null}}, {"relaxed_in": "r2SCAN", "place": "the interior of Si₀.₅Ge₀.₅", "sort": "in place of Ge", "height_over_the_boundary_A": 12.8, "neighbours": "2 Si at 2.06 to 2.07 Å and 2 Ge at 2.11 to 2.13 Å", "replaces_atom": 163, "counts_as_the_interface": false, "energy_eV": {"r2SCAN": -0.08, "HSE06": -0.09}}, {"relaxed_in": "r2SCAN", "place": "the interior of Si₀.₅Ge₀.₅", "sort": "in place of Si", "height_over_the_boundary_A": 12.9, "neighbours": "2 Si at 2.06 to 2.07 Å and 2 Ge at 2.12 to 2.13 Å", "replaces_atom": 161, "counts_as_the_interface": false, "energy_eV": {"r2SCAN": -0.06}}], "change_in_an_electrons_potential_energy": {"about": "In r²SCAN, with the dopant on that lowest site: the median over the other atoms in slices of 4 Å, against the deep atoms of Si.", "height_over_the_boundary_A": [-25, -21, -17, -13, -10, -6, -2, 2, 6, 10, 14, 18, 22, 26], "eV": [-0.1, -0.07, -0.04, 0.0, 0.04, 0.08, 0.13, 0.19, 0.1, -0.05, -0.12, -0.15, -0.14, -0.13]}, "why_null": ["For r²SCAN's shift, HSE06's shift, the lower density's shift and a shift in sites: the doped cell has a partly filled band or bent bands, so that the shift depends on where it's read."], "structures": {"about": "Cartesian positions in Å, both relaxed in r²SCAN. The doped one has the lowest site at the interface, and began from PET-MAD's relaxed structure. Atoms count from 1.", "cell": [[9.4299, 0.0, 0.0], [3.1433, 8.8906, 0.0], [0.0, 0.0, 54.6687]], "boundary_z": 26.69, "clean": ["Si -0.005 0.027 0.717", "Si 6.281 4.472 0.716", "Si 7.075 6.684 0.699", "Si 0.789 2.239 0.699", "Si 7.074 -0.026 0.715", "Si 3.931 4.419 0.716", "Si 3.139 2.206 0.699", "Si 9.425 6.651 0.699", "Si 3.927 7.781 2.624", "Si 7.071 3.336 2.623", "Si 6.283 7.784 2.625", "Si 9.427 3.339 2.625", "Si 6.286 1.110 2.623", "Si 3.143 5.555 2.623", "Si 3.930 1.107 2.626", "Si 10.217 5.553 2.626", "Si 3.141 2.226 4.546", "Si 9.428 6.671 4.546", "Si 7.071 6.665 4.545", "Si 0.784 2.220 4.545", "Si 7.072 0.003 4.551", "Si 3.928 4.448 4.551", "Si -0.001 -0.003 4.551", "Si 6.285 4.442 4.551", "Si 3.927 1.112 6.471", "Si 10.214 5.557 6.471", "Si 6.286 7.778 6.470", "Si 9.429 3.333 6.471", "Si 3.928 7.778 6.476", "Si 7.072 3.333 6.476", "Si 6.284 1.112 6.475", "Si 3.141 5.557 6.475", "Si -0.002 0.000 8.399", "Si 6.285 4.446 8.399", "Si 7.071 6.668 8.397", "Si 0.784 2.223 8.398", "Si 7.070 -0.001 8.399", "Si 3.927 4.445 8.399", "Si 3.141 2.222 8.397", "Si 9.428 6.667 8.398", "Si 3.927 7.779 10.324", "Si 7.070 3.335 10.324", "Si 6.284 7.779 10.323", "Si 9.428 3.334 10.323", "Si 6.285 1.111 10.324", "Si 3.142 5.556 10.324", "Si 3.927 1.111 10.323", "Si 10.214 5.556 10.323", "Si 3.141 2.222 12.249", "Si 9.427 6.668 12.248", "Si 7.070 6.668 12.249", "Si 0.783 2.223 12.249", "Si 7.070 0.000 12.249", "Si 3.926 4.445 12.250", "Si -0.002 0.000 12.249", "Si 6.284 4.445 12.250", "Si 3.927 1.112 14.175", "Si 10.213 5.557 14.175", "Si 6.284 7.780 14.175", "Si 9.428 3.334 14.175", "Si 3.927 7.779 14.174", "Si 7.070 3.334 14.174", "Si 6.285 1.111 14.174", "Si 3.141 5.557 14.175", "Si -0.002 0.000 16.099", "Si 6.284 4.445 16.099", "Si 7.070 6.668 16.100", "Si 0.784 2.223 16.100", "Si 7.071 0.000 16.099", "Si 3.927 4.446 16.100", "Si 3.141 2.223 16.100", "Si 9.428 6.668 16.100", "Si 3.928 7.780 18.024", "Si 7.071 3.335 18.024", "Si 6.285 7.779 18.025", "Si 9.429 3.334 18.026", "Si 6.284 1.112 18.024", "Si 3.141 5.557 18.025", "Si 3.927 1.112 18.025", "Si 10.214 5.557 18.026", "Si 3.142 2.222 19.952", "Si 9.428 6.667 19.952", "Si 7.070 6.670 19.952", "Si 0.784 2.225 19.953", "Si 7.071 -0.001 19.948", "Si 3.928 4.444 19.948", "Si -0.002 0.002 19.948", "Si 6.285 4.447 19.947", "Si 3.931 1.111 21.878", "Si 10.218 5.557 21.878", "Si 6.282 7.781 21.878", "Si 9.425 3.336 21.878", "Si 3.924 7.781 21.872", "Si 7.068 3.335 21.872", "Si 6.287 1.111 21.872", "Si 3.145 5.556 21.871", "Si -0.001 0.000 23.800", "Si 6.286 4.444 23.800", "Si 7.075 6.664 23.797", "Si 0.789 2.219 23.797", "Si 7.069 0.002 23.800", "Si 3.926 4.448 23.799", "Si 3.139 2.228 23.797", "Si 9.426 6.672 23.798", "Si 3.951 7.768 25.707", "Si 7.095 3.322 25.707", "Si 6.302 7.777 25.722", "Si 9.446 3.332 25.723", "Si 6.261 1.124 25.707", "Si 3.118 5.570 25.707", "Si 3.910 1.114 25.724", "Si 10.197 5.559 25.725", "Si 3.135 2.179 27.680", "Si 9.421 6.624 27.680", "Si 7.078 6.714 27.679", "Si 0.792 2.268 27.680", "Ge 7.046 -0.019 27.652", "Ge 3.903 4.426 27.652", "Ge 0.027 0.020 27.653", "Ge 6.314 4.465 27.653", "Si 3.910 1.106 29.634", "Si 10.197 5.550 29.634", "Si 6.304 7.786 29.634", "Si 9.448 3.340 29.634", "Ge 3.934 7.807 29.676", "Ge 7.077 3.361 29.676", "Ge 6.281 1.085 29.675", "Ge 3.138 5.530 29.675", "Si -0.010 -0.020 31.660", "Si 6.276 4.426 31.659", "Ge 7.048 6.665 31.608", "Ge 0.762 2.220 31.610", "Si 7.082 0.020 31.659", "Si 3.939 4.466 31.659", "Ge 3.168 2.227 31.609", "Ge 9.454 6.671 31.609", "Si 3.911 7.775 33.597", "Si 7.055 3.330 33.596", "Ge 6.280 7.756 33.635", "Ge 9.424 3.311 33.637", "Si 6.305 1.117 33.596", "Si 3.161 5.562 33.596", "Ge 3.936 1.135 33.636", "Ge 10.222 5.581 33.636", "Si 3.133 2.206 35.616", "Si 9.420 6.652 35.617", "Si 7.083 6.686 35.616", "Si 0.796 2.240 35.617", "Ge 7.048 0.000 35.573", "Ge 3.906 4.445 35.572", "Ge 0.024 0.000 35.573", "Ge 6.311 4.446 35.573", "Si 3.911 1.108 37.553", "Si 10.198 5.553 37.553", "Si 6.305 7.785 37.554", "Si 9.449 3.340 37.554", "Ge 3.936 7.802 37.600", "Ge 7.080 3.358 37.599", "Ge 6.280 1.089 37.600", "Ge 3.137 5.533 37.599", "Si -0.010 -0.015 39.578", "Si 6.277 4.431 39.577", "Ge 7.048 6.670 39.532", "Ge 0.762 2.225 39.533", "Si 7.083 0.016 39.578", "Si 3.940 4.462 39.578", "Ge 3.167 2.223 39.532", "Ge 9.453 6.668 39.531", "Si 3.911 7.776 41.514", "Si 7.054 3.331 41.514", "Ge 6.280 7.758 41.561", "Ge 9.423 3.313 41.561", "Si 6.305 1.116 41.515", "Si 3.162 5.562 41.514", "Ge 3.937 1.135 41.560", "Ge 10.223 5.581 41.559", "Si 3.133 2.208 43.538", "Si 9.419 6.652 43.538", "Si 7.083 6.684 43.539", "Si 0.796 2.239 43.538", "Ge 7.048 0.001 43.494", "Ge 3.905 4.447 43.493", "Ge 0.024 0.000 43.492", "Ge 6.310 4.445 43.492", "Si 3.909 1.107 45.475", "Si 10.197 5.552 45.475", "Si 6.306 7.783 45.476", "Si 9.450 3.338 45.477", "Ge 3.938 7.803 45.519", "Ge 7.081 3.358 45.519", "Ge 6.278 1.091 45.519", "Ge 3.135 5.535 45.519", "Si -0.011 -0.015 47.496", "Si 6.276 4.430 47.496", "Ge 7.049 6.669 47.456", "Ge 0.761 2.224 47.457", "Si 7.082 0.015 47.495", "Si 3.939 4.460 47.495", "Ge 3.167 2.221 47.456", "Ge 9.455 6.666 47.455", "Si 3.907 7.776 49.432", "Si 7.051 3.331 49.432", "Ge 6.276 7.758 49.482", "Ge 9.419 3.314 49.483", "Si 6.309 1.114 49.433", "Si 3.166 5.559 49.433", "Ge 3.941 1.134 49.483", "Ge 10.228 5.580 49.483", "Si 3.131 2.207 51.458", "Si 9.417 6.652 51.458", "Si 7.083 6.683 51.457", "Si 0.797 2.238 51.458", "Ge 7.046 0.003 51.416", "Ge 3.902 4.449 51.417", "Ge 0.027 -0.004 51.415", "Ge 6.313 4.441 51.415", "Si 3.885 1.119 53.412", "Si 10.172 5.564 53.412", "Si 6.331 7.771 53.412", "Si 9.474 3.326 53.412", "Ge 3.956 7.799 53.439", "Ge 7.099 3.354 53.439", "Ge 6.260 1.093 53.438", "Ge 3.116 5.539 53.439"], "doped": ["Si 0.021 0.009 0.715", "Si 6.308 4.455 0.715", "Si 7.100 6.669 0.698", "Si 0.814 2.223 0.698", "Si 7.100 -0.042 0.715", "Si 3.957 4.403 0.715", "Si 3.164 2.189 0.698", "Si 9.451 6.635 0.698", "Si 3.953 7.765 2.626", "Si 7.097 3.320 2.626", "Si 6.310 7.767 2.628", "Si 9.453 3.321 2.628", "Si 6.312 1.093 2.626", "Si 3.169 5.538 2.626", "Si 3.956 1.091 2.628", "Si 10.243 5.536 2.628", "Si 3.169 2.209 4.552", "Si 9.456 6.654 4.552", "Si 7.098 6.649 4.552", "Si 0.811 2.203 4.552", "Si 7.098 -0.013 4.557", "Si 3.955 4.432 4.557", "Si 0.025 -0.020 4.557", "Si 6.312 4.426 4.557", "Si 3.954 1.096 6.480", "Si 10.241 5.541 6.480", "Si 6.313 7.762 6.480", "Si 9.457 3.317 6.480", "Si 3.955 7.763 6.485", "Si 7.099 3.317 6.485", "Si 6.312 1.095 6.485", "Si 3.169 5.540 6.485", "Si 0.027 -0.016 8.412", "Si 6.313 4.429 8.412", "Si 7.099 6.652 8.410", "Si 0.812 2.207 8.410", "Si 7.098 -0.017 8.412", "Si 3.955 4.428 8.412", "Si 3.170 2.205 8.411", "Si 9.456 6.650 8.410", "Si 3.955 7.763 10.339", "Si 7.099 3.318 10.339", "Si 6.314 7.762 10.339", "Si 9.457 3.317 10.339", "Si 6.313 1.094 10.339", "Si 3.170 5.539 10.339", "Si 3.955 1.095 10.340", "Si 10.242 5.540 10.338", "Si 3.171 2.205 12.269", "Si 9.457 6.651 12.267", "Si 7.099 6.652 12.267", "Si 0.813 2.206 12.267", "Si 7.099 -0.016 12.267", "Si 3.956 4.429 12.267", "Si 0.027 -0.017 12.268", "Si 6.314 4.428 12.268", "Si 3.956 1.095 14.198", "Si 10.243 5.540 14.195", "Si 6.314 7.762 14.195", "Si 9.458 3.317 14.196", "Si 3.956 7.763 14.195", "Si 7.100 3.318 14.195", "Si 6.314 1.094 14.195", "Si 3.171 5.539 14.195", "Si 0.028 -0.017 16.123", "Si 6.315 4.428 16.124", "Si 7.100 6.652 16.123", "Si 0.814 2.206 16.124", "Si 7.100 -0.016 16.123", "Si 3.957 4.429 16.124", "Si 3.171 2.205 16.129", "Si 9.458 6.651 16.123", "Si 3.957 7.762 18.051", "Si 7.101 3.317 18.051", "Si 6.315 7.763 18.052", "Si 9.459 3.316 18.053", "Si 6.314 1.095 18.050", "Si 3.171 5.539 18.051", "Si 3.956 1.095 18.060", "Si 10.243 5.540 18.051", "Si 3.173 2.204 19.994", "Si 9.459 6.649 19.980", "Si 7.101 6.653 19.980", "Si 0.815 2.206 19.982", "Si 7.100 -0.017 19.976", "Si 3.958 4.427 19.978", "Si 0.027 -0.016 19.978", "Si 6.315 4.430 19.978", "Si 3.959 1.095 21.930", "Si 10.248 5.538 21.908", "Si 6.312 7.765 21.907", "Si 9.457 3.316 21.911", "Si 3.955 7.762 21.904", "Si 7.100 3.318 21.904", "Si 6.317 1.095 21.903", "Si 3.176 5.537 21.905", "Si 0.028 -0.026 23.836", "Si 6.325 4.427 23.836", "Si 7.100 6.650 23.829", "Si 0.820 2.196 23.833", "Si 7.099 -0.009 23.832", "Si 3.962 4.425 23.834", "Si 3.170 2.208 23.865", "Si 9.452 6.660 23.825", "Si 3.969 7.741 25.753", "Si 7.137 3.316 25.756", "Si 6.326 7.774 25.752", "Si 9.497 3.308 25.767", "Si 6.283 1.117 25.738", "Si 3.150 5.528 25.751", "Si 3.933 1.110 25.816", "Si 10.231 5.538 25.744", "Si 3.242 2.044 27.899", "Si 9.441 6.621 27.684", "Si 7.098 6.753 27.728", "Si 0.884 2.236 27.715", "Ge 7.030 -0.008 27.705", "Ge 3.921 4.339 27.687", "Ge 0.021 0.021 27.684", "Ge 6.333 4.492 27.687", "B 3.920 1.086 29.612", "Si 10.221 5.535 29.628", "Si 6.410 8.026 29.620", "Si 9.453 3.309 29.628", "Ge 4.017 7.815 29.669", "Ge 7.065 3.300 29.667", "Ge 6.041 1.079 29.663", "Ge 3.182 5.534 29.666", "Si -0.021 -0.021 31.612", "Si 6.297 4.447 31.612", "Ge 7.055 6.707 31.536", "Ge 0.845 2.190 31.567", "Si 7.058 0.037 31.592", "Si 3.956 4.388 31.611", "Ge 3.268 2.099 31.366", "Ge 9.467 6.670 31.591", "Si 3.918 7.748 33.539", "Si 7.088 3.326 33.541", "Ge 6.297 7.753 33.590", "Ge 9.466 3.286 33.584", "Si 6.316 1.111 33.552", "Si 3.185 5.518 33.543", "Ge 3.943 1.140 33.526", "Ge 10.246 5.564 33.605", "Si 3.158 2.185 35.541", "Si 9.438 6.641 35.581", "Si 7.099 6.677 35.574", "Si 0.821 2.219 35.574", "Ge 7.067 -0.008 35.531", "Ge 3.932 4.424 35.532", "Ge 0.044 -0.024 35.526", "Ge 6.342 4.432 35.528", "Si 3.932 1.093 37.496", "Si 10.219 5.537 37.518", "Si 6.326 7.770 37.517", "Si 9.473 3.320 37.515", "Ge 3.957 7.786 37.561", "Ge 7.104 3.343 37.562", "Ge 6.300 1.075 37.562", "Ge 3.160 5.516 37.560", "Si 0.012 -0.033 39.544", "Si 6.300 4.414 39.544", "Ge 7.071 6.654 39.499", "Ge 0.785 2.207 39.499", "Si 7.104 0.002 39.545", "Si 3.962 4.446 39.544", "Ge 3.191 2.206 39.486", "Ge 9.477 6.652 39.500", "Si 3.932 7.760 41.485", "Si 7.076 3.315 41.485", "Ge 6.302 7.741 41.530", "Ge 9.446 3.295 41.530", "Si 6.328 1.100 41.485", "Si 3.185 5.544 41.485", "Ge 3.958 1.120 41.522", "Ge 10.246 5.564 41.531", "Si 3.156 2.190 43.509", "Si 9.443 6.636 43.514", "Si 7.105 6.670 43.513", "Si 0.819 2.224 43.513", "Ge 7.070 -0.015 43.468", "Ge 3.928 4.430 43.468", "Ge 0.047 -0.016 43.467", "Ge 6.334 4.430 43.467", "Si 3.932 1.092 45.453", "Si 10.219 5.537 45.456", "Si 6.329 7.767 45.455", "Si 9.473 3.322 45.455", "Ge 3.960 7.786 45.497", "Ge 7.104 3.341 45.497", "Ge 6.301 1.073 45.498", "Ge 3.158 5.518 45.498", "Si 0.013 -0.032 47.478", "Si 6.300 4.413 47.479", "Ge 7.071 6.654 47.440", "Ge 0.784 2.208 47.439", "Si 7.106 0.001 47.479", "Si 3.963 4.446 47.479", "Ge 3.191 2.206 47.438", "Ge 9.478 6.651 47.440", "Si 3.930 7.761 49.420", "Si 7.073 3.316 49.420", "Ge 6.299 7.741 49.470", "Ge 9.442 3.296 49.470", "Si 6.333 1.098 49.420", "Si 3.190 5.543 49.420", "Ge 3.964 1.118 49.469", "Ge 10.250 5.563 49.470", "Si 3.156 2.190 51.449", "Si 9.442 6.636 51.449", "Si 7.108 6.668 51.449", "Si 0.821 2.223 51.449", "Ge 7.069 -0.012 51.408", "Ge 3.925 4.433 51.408", "Ge 0.051 -0.020 51.408", "Ge 6.338 4.425 51.408", "Si 3.909 1.103 53.407", "Si 10.195 5.548 53.408", "Si 6.355 7.755 53.408", "Si 9.499 3.310 53.408", "Ge 3.980 7.782 53.434", "Ge 7.123 3.337 53.434", "Ge 6.284 1.076 53.434", "Ge 3.141 5.521 53.434"]}, "run_times": ["r²SCAN relaxation in our DFT code, 26 runs (224 atoms): 163 to 1,219 s each on 16 vCPUs (AMD EPYC, Intel Xeon).", "search of the dopant's sites with the learned potential PET-MAD (224 atoms): 622 s on 16 vCPUs (Intel Xeon).", "r²SCAN single point in our DFT code, 12 runs (2 to 224 atoms): 4 to 101 s each on 16 vCPUs (AMD EPYC).", "r²SCAN single point in our DFT code, 23 runs (224 to 448 atoms): 190 to 491 s each on 32 vCPUs (AMD EPYC).", "HSE06 single point in our DFT code, 10 runs (224 atoms): 135 to 201 s each on 32 vCPUs (AMD EPYC).", "HSE06 single point in our DFT code, 2 runs (2 to 8 atoms): 7 to 15 s each on 16 vCPUs (AMD EPYC).", "r²SCAN relaxation in our DFT code, 4 runs (448 atoms): 225 to 513 s each on 32 vCPUs (AMD EPYC).", "r²SCAN band edges of a bulk crystal in our DFT code, 4 runs (2 to 8 atoms): 4 to 18 s each on 16 vCPUs (AMD EPYC).", "HSE06 band edges of a bulk crystal in our DFT code, 2 runs (2 to 8 atoms): 6 to 24 s each on 16 vCPUs (AMD EPYC)."]}